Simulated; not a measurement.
{"title": "Ga(CH₃)₂* → GaCH₃* + CH₃*, at two bonded surface atoms (Ga–CH₃ and Sb–Ga(CH₃)₂) on GaSb(110)", "sort": "decomposition of an adsorbed fragment", "process": "epitaxy on GaSb from the vapour, or its doping, pretreatment or contamination", "equation": "Ga(CH₃)₂* → GaCH₃* + CH₃*", "surface": "GaSb(110): unreconstructed, and the face of cleavage rather than the usual one of growth. It is clean but for the reacting site. The site is two bonded surface atoms (Ga and Sb), of which the first bears CH₃ and the second Ga(CH₃)₂. In the equation, * marks a group on the surface.", "series": [{"series": "decomposition of an adsorbed fragment, as the crystal changes (reaction: Ga(CH₃)₂* → GaCH₃* + CH₃*; face: (110); cover of the other sites: none; site: two bonded surface atoms; group's atom: the anion; other atom's group: CH₃)", "what_changes": "the crystal", "here": "GaSb, at two bonded surface atoms (Ga–CH₃ and Sb–Ga(CH₃)₂)"}, {"series": "decomposition of an adsorbed fragment, as the reaction changes (crystal: GaSb; face: (110); cover of the other sites: none; site: two bonded surface atoms; group's atom: the anion; other atom's group: CH₃)", "what_changes": "the reaction", "here": "Ga(CH₃)₂* → GaCH₃* + CH₃*, at two bonded surface atoms (Ga–CH₃ and Sb–Ga(CH₃)₂)"}], "method": {"slab": "The slab has 5 atomic layers, and was built at the bulk's r²SCAN+rVV10 lattice constants. Its lowest layer is held, as is the underside's ending of H. The top's reconstruction and cover were chosen, and weren't tested against others. For this record DFT relaxed all but the 24 held atoms of the slab's 85 (Ga₃₁Sb₃₀C₃H₂₁), in a periodic cell of 12.95 by 12.21 Å at 90° (1.58 nm²) that is 27.5 Å high.", "dft": "Plane-wave PAW DFT in our DFT code, with a cutoff of 510 eV (around which the plane waves fade out), a 2×2 mesh of k-points shifted from Γ by 0.5 and 0.5 of a step, Gaussian smearing of 0.02 eV and a dipole correction. Structures were converged on r²SCAN+rVV10's own forces, to 0.03 eV/Å unless a doubt says otherwise, by our optimiser, in which a learned potential only chooses the next point. Each energy is then a single point with a search for lower electronic states, magnetic ones included. The values in HSE06-D3(BJ), rev-vdW-DF2 and RPBE are such single points on r²SCAN+rVV10's structures, and not those methods' own minima or saddles. RPBE has no dispersion term, so can put a state that dispersion binds, as it does a large adsorbed molecule, far too high.", "search": "Paths were searched with the potential PET-MAD (PET-MAD-S 1.6, learned from r²SCAN without spin), with D3(BJ) added. From 11 choices of reacting atoms it relaxed 100 poses with the bonds half made, tried to climb from 16 of them to saddles, and drove the bonds from 10 other starts, and found 14 paths, repeats included. The choices were of these sorts: the group's CH₃ moves to a surface Ga atom that is bonded to its site, and its Ga atom bonds to a surface Ga atom that is bonded to its site; the group's CH₃ moves to a surface Ga atom that is bonded to its site, and its Ga atom bonds to a surface Sb atom that is two bonds from its site; the group's CH₃ moves to a surface Ga atom that is three or more bonds from its site, and its Ga atom bonds to a surface Ga atom that is bonded to its site; the group's CH₃ moves to a surface Ga atom that is three or more bonds from its site, and its Ga atom bonds to a surface Sb atom that is two bonds from its site; the group's CH₃ moves to a surface Sb atom that is two bonds from its site, and its Ga atom bonds to a surface Ga atom that is bonded to its site. 2 of the lowest paths were then tried in DFT. The record gives one that runs downhill from the gas if there is one, and otherwise the lowest, preferring those without side reactions. Each saddle has a negative curvature in DFT, and was followed down on both sides. A lower path, or another reaction altogether, may exist.", "zero_point_terms": "They are harmonic, from the vibrations of 18 atoms at and around the reacting bonds, with all the others held. Each is for r²SCAN+rVV10's own states, and needn't suit a method whose value is between others.", "warnings": "The optimiser's points go through the program's interface for dynamics, which can warn of a trajectory's energy whenever the search jumps to an unrelated structure. A real change of electronic state at a given structure shows against its single point, and is then listed as a doubt."}, "known_errors": ["This sort of step missed our check against measurements. Against a barrier that we estimated from the measured lifetime of SiH₃ on Si(001) and an assumed prefactor, with zero-point terms added and the lowest of our mechanisms, r²SCAN+rVV10 was 0.34 eV too low (36% of its size). On the same structures the error was 0.34 eV (37%) in HSE06-D3(BJ), 0.53 eV (56%) in rev-vdW-DF2, 0.40 eV (43%) in RPBE.", "In 94 random steps of this kind, a second search with two to four times the tries found a path more than 0.1 eV lower, or one with no barrier, in 6, where barriers averaged 1.0 eV. Six slower ones hadn't ended, and neither search can find a mechanism that wasn't among its routes.", "On our structures, mostly of non-metals, VASP's single points repeated 133 of r²SCAN+rVV10's barriers to 0.008 eV on average (1% of their mean size), and 159 reaction energies to 0.012 eV (1%). A finer k-mesh moved such values by under 0.01 eV on average (under 1%), and by 0.17 eV at most.", "Energies are electronic ones, extrapolated to no smearing, with no zero-point, thermal or entropy terms and no spin–orbit coupling. They hold for this slab and coverage, and the slab's size wasn't varied for this case."], "reacting_bonds": {"site_and_mechanism": "the group's CH₃ moves to a surface Ga atom that is three or more bonds from its site, and its Ga atom bonds to a surface Sb atom that is two bonds from its site", "bonds_to_form": ["C78–Ga1", "Ga77–Sb5"], "bonds_to_break": ["Ga77–C78"]}, "outcome": "One saddle was found on the path.", "values": [{"quantity": "barrier", "definition": "The energy of the saddle less that of the path's start. In RPBE, another of the path's saddles or minima gives a larger value, which is the one given.", "eV": {"r²SCAN+rVV10": 0.97, "HSE06-D3(BJ)": 1.0, "rev-vdW-DF2": 0.89, "RPBE": 0.97}, "agreement": "The slab's 3 methods with dispersion span 0.11 eV, or 11% of r²SCAN+rVV10's value.", "zero_point_term_to_add_eV": {"r²SCAN+rVV10": -0.02}}, {"quantity": "reverse barrier", "definition": "The energy of the saddle less that of the path's end.", "eV": {"r²SCAN+rVV10": 0.31, "HSE06-D3(BJ)": 0.32, "rev-vdW-DF2": 0.35, "RPBE": 0.37}, "agreement": "The slab's 3 methods with dispersion span 0.04 eV, or 13% of r²SCAN+rVV10's value.", "zero_point_term_to_add_eV": {"r²SCAN+rVV10": -0.01}}, {"quantity": "reaction energy", "definition": "The energy of the path's end less that of the surface before the step. It's negative where the step releases energy. The product is the minimum in which this path ends, and may not be the lowest.", "eV": {"r²SCAN+rVV10": 0.61, "HSE06-D3(BJ)": 0.65, "rev-vdW-DF2": 0.51, "RPBE": 0.6}, "agreement": "The slab's 3 methods with dispersion agree on the sign, and span 0.14 eV, or 23% of r²SCAN+rVV10's value. RPBE, without dispersion, has the same sign as r²SCAN+rVV10.", "zero_point_term_to_add_eV": {"r²SCAN+rVV10": 0.0}}, {"quantity": "reaction energy to the lowest product found", "definition": "The same equation's energy, to the lowest product of a separate search over sites and conformers, which a learned potential proposed and DFT relaxed. No path to that product was calculated. This case's series take this value. Its route or site, before it relaxed: the group's CH₃ moves to a surface Sb atom that is two bonds from its site, and its Ga atom bonds to a surface Ga atom that is bonded to its site. In it Sb5 is bonded to C78, Ga9, Ga17 and Ga8; Ga7 is bonded to Ga77, Sb19, Sb4 and Sb6; Ga77 is bonded to C82, Ga7 and Sb10; C78 is bonded to H81, H79, H80 and Sb5.", "eV": {"r²SCAN+rVV10": 0.21, "HSE06-D3(BJ)": 0.24, "rev-vdW-DF2": 0.08, "RPBE": 0.0}, "agreement": "The slab's 3 methods with dispersion agree on the sign, and span 0.16 eV, or 76% of r²SCAN+rVV10's value."}], "rate_constants": {"about": "log₁₀ of rates in s⁻¹ over one saddle at one site, by harmonic transition-state theory. Each takes its method's energies, and r²SCAN+rVV10's quantum vibrations of the atoms that the zero-point terms cover, with those under 50 cm⁻¹ raised to that. The spread is that of the methods with dispersion. It isn't the whole error, since tunnelling, other paths, anharmonic motion and the other atoms' entropy are left out. None is given where a barrier is too low for the theory, or from a molecule that the method binds by under 3kT. They haven't been checked against measurements, and aren't rates of growth or etching.", "tables": [{"of": "From the path's start over the saddle.", "rates": [{"celsius": 400, "log10_per_second": {"r²SCAN+rVV10": 5.3, "HSE06-D3(BJ)": 5.1, "rev-vdW-DF2": 5.9, "RPBE": 5.4}, "spread_in_decades": 0.8}, {"celsius": 550, "log10_per_second": {"r²SCAN+rVV10": 6.6, "HSE06-D3(BJ)": 6.4, "rev-vdW-DF2": 7.1, "RPBE": 6.7}, "spread_in_decades": 0.7}, {"celsius": 700, "log10_per_second": {"r²SCAN+rVV10": 7.5, "HSE06-D3(BJ)": 7.4, "rev-vdW-DF2": 7.9, "RPBE": 7.6}, "spread_in_decades": 0.5}]}, {"of": "Backwards from the path's end over the saddle.", "rates": [{"celsius": 400, "log10_per_second": {"r²SCAN+rVV10": 9.8, "HSE06-D3(BJ)": 9.8, "rev-vdW-DF2": 9.5, "RPBE": 9.4}, "spread_in_decades": 0.3}, {"celsius": 550, "log10_per_second": {"r²SCAN+rVV10": 10.2, "HSE06-D3(BJ)": 10.2, "rev-vdW-DF2": 10.0, "RPBE": 9.9}, "spread_in_decades": 0.2}, {"celsius": 700, "log10_per_second": {"r²SCAN+rVV10": 10.5, "HSE06-D3(BJ)": 10.5, "rev-vdW-DF2": 10.3, "RPBE": 10.2}, "spread_in_decades": 0.2}]}]}, "notes": ["Where two minima follow each other on the path, the saddle between them wasn't located. They can differ in conformation or in bonding."], "states": {"about": "All of these are r²SCAN+rVV10's, unless a key names another method. An atom's number is its place in the cell, and a bonded neighbour is any atom within about 1.3 times the sum of the covalent radii, which at a saddle can be a mere contact. Energies count from the surface before the step, with any arriving gas far away. An imaginary wavenumber is from DFT's curvature along a direction that the optimiser's model gave, so its size is a lower limit. A slab's gap and edges are those of the whole thin slab at its k-points, surface states and underside included, so they aren't the material's own. Those points omit Γ, so they can overstate even the slab's gap, and serve only to compare states. The dipole is the whole cell's, and is positive where its positive end is on top.", "in_order": [{"state": "the surface before the step", "is": "a minimum", "energy_eV": 0.0, "lengths_Å": {"C78–Ga1": 5.1, "Ga77–Sb5": 4.92, "Ga77–C78": 1.96}, "bonded_neighbours_Å": {"Ga1": "Sb13 2.61, Sb10 2.62, Sb12 2.62", "Sb5": "Ga9 2.60, Ga17 2.64, Ga8 2.65", "Ga77": "C82 1.96, C78 1.96, Sb4 2.62", "C78": "H80 1.09, H81 1.09, H79 1.09, Ga77 1.96"}, "bader_charges_e": {"Ga1": 0.32, "Sb5": -0.33, "Ga77": 1.04, "C78": -0.43}, "gap_eV": {"r²SCAN+rVV10": 1.38, "HSE06-D3(BJ)": 1.73}, "band_edges_from_the_vacuum_eV": {"r²SCAN+rVV10": {"highest_filled": -4.74, "lowest_empty": -3.37}, "HSE06-D3(BJ)": {"highest_filled": -4.9, "lowest_empty": -3.17}}, "dipole_e_Å": 0.3}, {"state": "the path's start", "is": "a minimum", "energy_eV": -0.04, "lengths_Å": {"C78–Ga1": 3.41, "Ga77–Sb5": 4.93, "Ga77–C78": 1.96}, "bonded_neighbours_Å": {"Ga1": "Sb13 2.61, Sb10 2.62, Sb12 2.62", "Sb5": "Ga9 2.60, Ga17 2.64, Ga8 2.65", "Ga77": "C78 1.96, C82 1.96, Sb4 2.62", "C78": "H79 1.09, H81 1.09, H80 1.09, Ga77 1.96"}, "bader_charges_e": {"Ga1": 0.33, "Sb5": -0.33, "Ga77": 1.04, "C78": -0.43}, "gap_eV": {"r²SCAN+rVV10": 1.38, "HSE06-D3(BJ)": 1.73}, "dipole_e_Å": 0.3}, {"state": "the saddle", "is": "a saddle", "energy_eV": 0.92, "lengths_Å": {"C78–Ga1": 2.05, "Ga77–Sb5": 4.39, "Ga77–C78": 2.72}, "angles_deg": {"Ga77–C78–Ga1": 120, "C78–Ga77–Sb5": 159}, "imaginary_wavenumber_per_cm": 69, "bonded_neighbours_Å": {"Ga1": "C78 2.05, Sb13 2.66, Sb12 2.67, Sb10 2.67", "Sb5": "Ga9 2.61, Ga8 2.64, Ga17 2.65", "Ga77": "C82 1.94, H79 1.99, Sb4 2.54", "C78": "H80 1.09, H81 1.09, H79 1.11, Ga1 2.05"}, "bader_charges_e": {"Ga1": 0.6, "Sb5": -0.37, "Ga77": 0.8, "C78": -0.39}, "gap_eV": {"r²SCAN+rVV10": 1.24, "HSE06-D3(BJ)": 1.6}, "dipole_e_Å": 0.5, "other_bonds_since_the_reactants": "Ga77–H79 formed"}, {"state": "intermediate 1", "is": "a minimum", "energy_eV": 0.91, "lengths_Å": {"C78–Ga1": 2.02, "Ga77–Sb5": 4.2, "Ga77–C78": 3.01}}, {"state": "the path's end", "is": "a minimum", "energy_eV": 0.61, "lengths_Å": {"C78–Ga1": 1.99, "Ga77–Sb5": 2.75, "Ga77–C78": 4.58}, "bonded_neighbours_Å": {"Ga1": "C78 1.99, Sb13 2.67, Sb10 2.67, Sb12 2.69", "Sb5": "Ga17 2.65, Ga8 2.66, Ga9 2.70, Ga77 2.75", "Ga77": "C82 1.96, Sb4 2.73, Sb5 2.75, Sb14 3.17", "C78": "H81 1.09, H80 1.09, H79 1.09, Ga1 1.99"}, "bader_charges_e": {"Ga1": 0.65, "Sb5": -0.46, "Ga77": 0.73, "C78": -0.38}, "gap_eV": {"r²SCAN+rVV10": 0.81, "HSE06-D3(BJ)": 1.11}, "dipole_e_Å": 0.19, "other_bonds_since_the_reactants": "Sb14–Ga77 formed"}]}, "structures": {"about": "Positions in Å of the reacting groups and the atoms that hold them, with the vacuum along +z. The slab is periodic in its plane, so two bonded atoms may be printed a cell apart. The minima and saddles are r²SCAN+rVV10's.", "the path's start": "Ga1 0.00 -0.53 15.51; Sb4 2.21 4.50 15.98; Sb5 6.47 4.25 16.30; Ga8 4.49 6.01 16.14; Ga9 8.58 5.56 15.55; Sb10 2.16 -1.80 16.28; Sb12 -2.16 -1.82 16.27; Sb13 -0.01 1.46 13.82; Sb14 4.35 1.47 13.83; Ga17 6.48 3.06 13.95; Ga77 2.07 2.38 17.52; C78 0.34 1.67 18.09; H79 0.44 0.66 18.48; H80 -0.06 2.31 18.89; H81 -0.41 1.70 17.29; C82 3.79 1.68 18.12", "the saddle": "Ga1 -0.01 -0.22 16.01; Sb4 2.22 4.71 15.77; Sb5 6.45 4.25 16.29; Ga8 4.60 6.12 16.10; Ga9 8.59 5.56 15.56; Sb10 2.11 -1.83 16.26; Sb12 -2.13 -1.80 16.32; Sb13 -0.03 1.35 13.86; Sb14 4.33 1.45 13.89; Ga17 6.48 3.04 13.94; Ga77 2.47 2.78 17.41; C78 0.27 1.19 17.47; H79 0.76 1.95 16.83; H80 0.91 0.79 18.26; H81 -0.62 1.67 17.88; C82 3.55 1.64 18.54", "the path's end": "Ga1 0.01 -0.13 16.13; Sb4 2.38 4.48 15.92; Sb5 6.23 4.45 15.95; Ga8 4.32 6.31 15.97; Ga9 8.71 5.48 15.65; Sb10 2.09 -1.82 16.24; Sb12 -2.11 -1.78 16.31; Sb13 0.02 1.38 13.93; Sb14 4.30 1.47 13.90; Ga17 6.46 3.00 13.74; Ga77 4.27 2.73 16.81; C78 0.11 1.05 17.73; H79 0.84 1.84 17.57; H80 0.40 0.46 18.60; H81 -0.86 1.51 17.93; C82 4.23 1.41 18.26"}, "run_times": ["relaxations with the learned potential PET-MAD and D3(BJ) (85 atoms): 52 s on 8 vCPUs (AMD EPYC).", "search for the step's paths with the learned potential PET-MAD and D3(BJ) (85 atoms): 1,278 s on 16 vCPUs (Intel Xeon).", "r²SCAN+rVV10 relaxation in our DFT code, with the learned potential PET-MAD choosing the steps, 4 runs (85 atoms): 176 to 343 s each on 16 vCPUs (Intel Xeon).", "r²SCAN+rVV10 single point in our DFT code, with a search for lower electronic states, 8 runs (85 atoms): 154 to 345 s each on 16 vCPUs (AMD EPYC, AMD EPYC 9755, Intel Xeon).", "r²SCAN+rVV10 search for saddles and their ends in our DFT code, with the learned potential PET-MAD choosing the steps (85 atoms): 7,937 s on 16 vCPUs (Intel Xeon).", "rev-vdW-DF2 single point in our DFT code, with a search for lower electronic states, 2 runs (85 atoms): 143 to 187 s each on 16 vCPUs (AMD EPYC 9755, Intel Xeon).", "RPBE single point in our DFT code, with a search for lower electronic states, 2 runs (85 atoms): 94 to 107 s each on 16 vCPUs (AMD EPYC).", "HSE06-D3(BJ) single point in our DFT code, with a search for lower electronic states, 2 runs (85 atoms): 27 to 28 s each on one H100.", "rev-vdW-DF2 single points on 3 structures in our DFT code, with a search for lower electronic states (85 atoms): 767 s on 16 vCPUs (Intel Xeon).", "RPBE single points on 3 structures in our DFT code, with a search for lower electronic states (85 atoms): 661 s on 16 vCPUs (Intel Xeon).", "HSE06-D3(BJ) single points on 3 structures in our DFT code, with a search for lower electronic states (85 atoms): 77 s on one H100.", "r²SCAN+rVV10 force constants by finite differences in our DFT code, 4 runs (85 atoms): 1,909 to 3,988 s each on 16 vCPUs (AMD EPYC, Intel Xeon).", "search for the lowest product with the learned potential PET-MAD and D3(BJ) (85 atoms): 386 s on 16 vCPUs (AMD EPYC).", "ωB97M-V single point in our DFT code, with a search for lower electronic states (85 atoms): 89 s on one H100."]}